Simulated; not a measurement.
{"formula": "Y2Fe17N3", "space_group": "P6_3/mmc", "property": "electric field gradients and quadrupole couplings", "method": {"name": "r²SCAN", "program": "dft", "known_error": "In our tests on 74 crystals, none a known magnet or with a U, 83 quadrupole couplings lay typically 10% from the measured ones, but small ones can be far off, and in four salts with nearly degenerate d orbitals Fe's Mössbauer splittings were mostly 1.6 to 3 times too large."}, "notes": ["The gradients are for atoms at rest. Vzz is the tensor's principal value of largest size. A coupling is the size of eQVzz/h, for the isotope's tabulated quadrupole moment Q (Stone, IAEA, INDC(NDS)-0833, 2021). A site's number counts its element's sites in the structure's order.", "The gradients are those of the magnetic state, whose order, uneven filling of the orbitals or slight distortion can give a site a gradient or an asymmetry that the structure's symmetry forbids. Where it makes a site's atoms differ, the largest is given. An NQR line leaves out the hyperfine field of that order, which would split it.", "The remaining notes are on the crystal's structure and ground state.", "r²SCAN can give a metal moments that are too large, or that the real one lacks, and can choose the wrong order.", "r²SCAN puts the magnetic metals Cr, Fe and Co too low in energy beside many of their compounds, so this crystal's energy above the hull may be too high."], "values": {"sites": {"Y1": {"Vzz_1e21_V_per_m2": 9.67, "asymmetry": 0.0}, "Y2": {"Vzz_1e21_V_per_m2": 0.7, "asymmetry": 0.0}, "Fe1": {"Vzz_1e21_V_per_m2": 0.37, "asymmetry": 0.0}, "Fe2": {"Vzz_1e21_V_per_m2": 5.26, "asymmetry": 0.27}, "Fe3": {"Vzz_1e21_V_per_m2": -1.38, "asymmetry": 0.59}, "Fe4": {"Vzz_1e21_V_per_m2": 5.41, "asymmetry": 0.55}, "N": {"Vzz_1e21_V_per_m2": -1.73, "asymmetry": 0.09, "Vzz_axis": "at right angles to c", "isotope": "14N", "quadrupole_coupling_size_MHz": 0.857, "highest_NQR_line_MHz": 0.661}}}, "structure": {"cell": {"a": 8.673, "c": 8.404}, "sites": [["Y", "2b", 0, 0, 0.25], ["Y", "2c", "1/3", "2/3", 0.25], ["Fe", "4f", "1/3", "2/3", 0.6076], ["Fe", "6g", 0.5, 0, 0], ["Fe", "12j", 0.3818, 0.0522, 0.25], ["Fe", "12k", 0.1697, 0.3394, 0.0203], ["N", "6h", 0.1634, 0.3268, 0.25]], "relaxed_in": "r²SCAN", "starting_structure": "a calculated one from the Materials Cloud three-dimensional crystals database, as copied in the data set Massive Atomic Diversity"}, "ground_state": {"method": "r²SCAN", "program": "dft", "energy_above_hull_meV_per_atom": 114, "magnetic_order": "ferromagnetic"}, "notes_on_the_results": {"notes": ["Among the atoms of N, Vzz lies along 3 different directions.", "By Löwdin's projections, N's p orbital along the axis of Vzz holds 1.51 electrons, and the two across it 1.42 each on average. These counts move charge from anions to cations, so they compare only between sites with like neighbours, and to about 0.03 electron. In our tests an imbalance of under 0.2 electron followed the gradient poorly.", "At Y1, Y2, Fe1, Fe2, Fe3 and Fe4, a coarser mesh of k-points may change the gradient by up to a quarter, or by 0.04 × 10²¹ V/m² where it is small."]}, "run_times": {"this_property": ["r²SCAN single point with electric field gradients, 2 runs (44 atoms, spin-polarised): 1.7 min (5×5×5 k-mesh) and 3.1 min (6×6×6 k-mesh) on 16 vCPUs (AMD EPYC).", "r²SCAN single point (44 atoms, 6×6×6 k-mesh, spin-polarised): 2.7 min on 16 vCPUs (AMD EPYC).", "Together these used 2.0 vCPU-hours."]}}